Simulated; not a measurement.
{"formula": "C20H24N2O10", "space_group": "P-1", "property": "band gap under pressure", "method": {"name": "r²SCAN+rVV10, from cells of slightly less and more volume with the shape and atoms relaxed, at 0 K", "program": "dft", "known_error": "In our tests of r²SCAN on nine mostly stiff crystals without moments, the gap's dE/d ln V was on average 1.0 eV from the measured one and its dE/dP 7 meV per GPa, though a soft crystal's error per GPa can be many times that."}, "notes": ["Its molecules, chains or layers are only weakly bound to one another, so the modulus, and any slope per GPa, is rough.", "The remaining notes are on the crystal's structure and ground state.", "In a crystal of molecules, the gap in r²SCAN+rVV10 was typically 35 to 45% narrower than by G₀W₀ in our tests."], "caution": "The crystal's structure or ground state is in some doubt; see the notes after the results.", "values": {"gap_slope_with_pressure_meV_per_GPa": -142, "gap_slope_with_log_volume_eV": 2.71, "least_direct_gap_slope_with_log_volume_eV": 1.65, "hydrostatic_bulk_modulus_GPa": 19.1}, "structure": {"cell": {"a": 5.902, "b": 8.121, "c": 9.7, "alpha": 91.96, "beta": 95.1, "gamma": 89.95}, "sites": [["C", "2i", 0.0251, 0.2836, 0.1135], ["C", "2i", 0.0737, 0.8088, 0.1481], ["C", "2i", 0.065, 0.2792, 0.9714], ["C", "2i", 0.1756, 0.3754, 0.2053], ["C", "2i", 0.1643, 0.7957, 0.8183], ["C", "2i", 0.2502, 0.3662, 0.9314], ["C", "2i", 0.2835, 0.0766, 0.4682], ["C", "2i", 0.3615, 0.457, 0.1636], ["C", "2i", 0.4032, 0.455, 0.024], ["C", "2i", 0.4163, 0.1041, 0.6071], ["H", "2i", 0.1421, 0.3844, 0.313], ["H", "2i", 0.1991, 0.5505, 0.5959], ["H", "2i", 0.1722, 0.9693, 0.4674], ["H", "2i", 0.1819, 0.1849, 0.4429], ["H", "2i", 0.2569, 0.9204, -0.0062], ["H", "2i", 0.2681, 0.3633, 0.8213], ["H", "2i", 0.3461, 0.0123, 0.2632], ["H", "2i", 0.3406, 0.5393, 0.4728], ["H", "2i", 0.2993, 0.1229, 0.6868], ["H", "2i", 0.4719, 0.5234, 0.2415], ["H", "2i", 0.4699, 0.7899, 0.3913], ["H", "2i", 0.4524, 0.8609, 0.6566], ["O", "2i", 0.0445, 0.7753, 0.2683], ["O", "2i", 0.1931, 0.7562, 0.6959], ["O", "2i", 0.2162, 0.921, 0.1199], ["O", "2i", 0.2776, 0.4713, 0.5396], ["O", "2i", 0.2938, 0.9059, 0.8835], ["N", "2i", 0.4392, 0.0416, 0.3584]], "relaxed_in": "r²SCAN+rVV10", "starting_structure": "a measured one from the Crystallography Open Database"}, "ground_state": {"method": "r²SCAN+rVV10", "program": "dft", "energy_above_hull_meV_per_atom": 153, "band_gap_eV": 2.45, "magnetic_order": "none"}, "notes_on_the_results": {"notes": ["With 2% less and more volume (steps of 0.02 in ln V), and the shape and atoms relaxed, the pressure changes by +0.42 and −0.35 GPa, which is a bulk modulus of 19.1 GPa. Each 1% of volume changes a by 0.25%, b by 0.52% and c by 0.23%, and the angles too.", "The r²SCAN+rVV10 gap changes by −56 meV when squeezed and by +52 meV when stretched, so dE/d ln V is 2.71 eV and dE/dP is −141.9 meV per GPa.", "The least direct gap changes by −34 meV when squeezed and by +32 meV when stretched, so its dE/d ln V is 1.65 eV and its dE/dP is −86.1 meV per GPa.", "The remaining notes are on the crystal's structure and ground state.", "The crystal's relaxation moved far from the starting structure.", "Its volume ends 7% smaller than in the measured structure from which it began. The calculation leaves out thermal and zero-point expansion."]}, "run_times": {"this_property": ["r²SCAN+rVV10 relaxation in a fixed cell, 11 runs (56 atoms, 90 k-points): from 12 s (1 step) to 3.4 min (11 steps) on 16 vCPUs, summing to 16 min.", "r²SCAN+rVV10 single point with band energies, 3 runs (56 atoms, 24 k-points, bands at 38 k-points): 15 to 18 s each on 16 vCPUs (Intel Xeon), summing to 48 s.", "Together these used 4.4 vCPU-hours."]}}